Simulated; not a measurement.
{"formula": "HfTi3P2", "space_group": "I4mm", "property": "vacancy", "of": {"defect": "P vacancy", "site": ["P", "2a", 0, 0, 0.8141], "charge": 0}, "method": {"name": "r²SCAN supercell, relaxed in a fixed cell", "program": "dft", "known_error": "In 25 pure metals the vacancy's energy was 0.3 eV from the measured one on average and up to 1.1 eV off; no alloy or metallic compound was checked, and of magnetic compounds only two oxides, whose O vacancies were 0.3 and 0.9 eV too high."}, "notes": ["It is in a supercell of 54 atoms that repeats every 10.4 Å.", "In the compound the chemical potential of P is at most its element's, and wherever it is lower, the vacancy costs less by as much.", "An element's sites are numbered in the order in which the structure lists them.", "The values leave out spin–orbit coupling."], "caution": "Some of these results are doubtful; see the notes after them.", "structure": {"cell": {"a": 3.622, "c": 14.073}, "sites": [["Hf", "2a", 0, 0, 0], ["Ti", "2a", 0, 0, 0.3591], ["Ti", "4b", 0, 0.5, 0.183], ["P", "2a", 0, 0, 0.5485], ["P", "2a", 0, 0, 0.8141]], "relaxed_in": "r²SCAN", "starting_structure": "a calculated one, made by putting other elements into a structure from the Materials Project or the Crystallography Open Database and relaxing it with the learned potential PET-OMat"}, "values": {"formation_energy_with_its_atom_put_in_its_element_eV": 5.04, "the_same_with_no_atom_moved_eV": 5.31, "element_as": "black P (space group Cmce; measured enthalpies usually start from red P or else from white P, which lies higher)", "change_of_net_moment_muB": null}, "ground_state": {"method": "r²SCAN", "program": "dft", "energy_above_hull_meV_per_atom": 30, "magnetic_order": "none"}, "notes_on_the_results": {"notes": ["Of the sites that DFT relaxed, the cheapest is P2.", "Relaxing moves the nearest atoms: 8 Ti by between 0.03 Å inwards and 0.13 Å outwards; 1 Hf by 0.11 Å inwards.", "Some of its spins oppose each other, with up to 0.3 μB on one atom.", "A learned potential (PET-OMat) gave DFT its first guesses, and found no other low minimum by pushing the atoms around this vacancy. Also relaxed: P1, 0.32 eV higher (its largest move is Ti's 0.04 Å). That comparison is only on the relaxation's coarser k-points.", "It came out with a moment of 1.8 μB, which isn't settled, since r²SCAN gives false moments to some non-magnetic metals."]}, "run_times": {"this_property": ["The learned potential PET-OMat, relaxations of a supercell with a vacancy (53 atoms, 2 defect positions): 23 s on 16 vCPUs (AMD EPYC).", "r²SCAN relaxation in a fixed cell, 5 runs (3×3×3 k-mesh): from 21 s (53 atoms, 5 steps) to 6.3 min (53 atoms, spin-polarised, 4 steps) on 16 vCPUs, summing to 8.7 min.", "r²SCAN single point, 9 runs (53 atoms, spin-polarised): from 97 s (3×3×3 k-mesh) to 9.6 min (192 k-points) on 16 vCPUs, summing to 38 min.", "r²SCAN single point, 2 runs (6 atoms): 8 s (243 k-points) and 21 s (1,728 k-points) on 4 vCPUs (Intel Xeon).", "Together these used 12 vCPU-hours.", "Its runs, timed or not, include those on the perfect crystal, but not any shared ones behind its element's energy."]}}